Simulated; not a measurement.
{"formula": "Cs4Ti3S14", "space_group": "C2/c", "property": "electric field gradients and quadrupole couplings", "method": {"name": "r²SCAN+rVV10", "program": "dft", "known_error": "In our tests on 74 crystals, 83 quadrupole couplings of various elements lay typically 10% from the measured ones, and within 25% four times in five, though small ones can be far off."}, "notes": ["The gradients are for atoms at rest. Vzz is the tensor's principal value of largest size. A coupling is the size of eQVzz/h, for the isotope's tabulated quadrupole moment Q (Stone, IAEA, INDC(NDS)-0833, 2021). A site's number counts its element's sites in the structure's order.", "The remaining notes are on the crystal's structure and ground state.", "The gap in r²SCAN+rVV10 is typically 20 to 30% too narrow, by our tests."], "caution": "Some of these results are doubtful; see the notes after them.", "values": {"sites": {"Cs1": {"Vzz_1e21_V_per_m2": 7.84, "asymmetry": 0.07, "isotope": "133Cs", "quadrupole_coupling_size_MHz": 0.65, "highest_NQR_line_MHz": 0.139}, "Cs2": {"Vzz_1e21_V_per_m2": 3.43, "asymmetry": 0.95, "isotope": "133Cs", "quadrupole_coupling_size_MHz": 0.284, "highest_NQR_line_MHz": 0.055}, "Ti1": {"Vzz_1e21_V_per_m2": -5.01, "asymmetry": 0.3, "Vzz_axis": "at 30° to its shortest bond (to S)", "isotope": "49Ti", "quadrupole_coupling_size_MHz": 29.9, "highest_NQR_line_MHz": 6.35}, "Ti2": {"Vzz_1e21_V_per_m2": -1.55, "asymmetry": 0.78, "Vzz_axis": "towards a neighbouring S", "isotope": "49Ti", "quadrupole_coupling_size_MHz": 9.27, "highest_NQR_line_MHz": 1.86}, "S1": {"Vzz_1e21_V_per_m2": 20.6, "asymmetry": 0.63, "isotope": "33S", "quadrupole_coupling_size_MHz": 34.5, "highest_NQR_line_MHz": 18.4}, "S2": {"Vzz_1e21_V_per_m2": 21.9, "asymmetry": 0.17, "isotope": "33S", "quadrupole_coupling_size_MHz": 36.8, "highest_NQR_line_MHz": 18.5}, "S3": {"Vzz_1e21_V_per_m2": 21.0, "asymmetry": 0.21, "isotope": "33S", "quadrupole_coupling_size_MHz": 35.2, "highest_NQR_line_MHz": 17.7}, "S4": {"Vzz_1e21_V_per_m2": 22.8, "asymmetry": 0.29, "isotope": "33S", "quadrupole_coupling_size_MHz": 38.3, "highest_NQR_line_MHz": 19.4}, "S5": {"Vzz_1e21_V_per_m2": 22.3, "asymmetry": 0.43, "isotope": "33S", "quadrupole_coupling_size_MHz": 37.5, "highest_NQR_line_MHz": 19.3}, "S6": {"Vzz_1e21_V_per_m2": 23.6, "asymmetry": 0.39, "isotope": "33S", "quadrupole_coupling_size_MHz": 39.6, "highest_NQR_line_MHz": 20.3}, "S7": {"Vzz_1e21_V_per_m2": 4.3, "asymmetry": 0.44, "isotope": "33S", "quadrupole_coupling_size_MHz": 7.22, "highest_NQR_line_MHz": 3.72}}}, "structure": {"cell": {"a": 21.277, "b": 8.418, "c": 13.683, "beta": 113.37}, "sites": [["Cs", "8f", 0.0605, 0.2388, 0.1499], ["Cs", "8f", 0.2064, 0.3208, 0.6148], ["Ti", "4e", 0, 0.738, 0.25], ["Ti", "8f", 0.1672, 0.2537, 0.9175], ["S", "8f", 0.0416, 0.3425, 0.614], ["S", "8f", 0.0682, 0.0929, 0.916], ["S", "8f", 0.0844, 0.4745, 0.8702], ["S", "8f", 0.0971, 0.1656, 0.7165], ["S", "8f", 0.1466, 0.0365, 0.4011], ["S", "8f", 0.1725, 0.4917, 0.3435], ["S", "8f", 0.2207, 0.2818, 0.0976]], "relaxed_in": "r²SCAN+rVV10", "starting_structure": "a measured one from the Crystallography Open Database"}, "ground_state": {"method": "r²SCAN+rVV10", "program": "dft", "energy_above_hull_meV_per_atom": 0, "magnetic_order": "none"}, "notes_on_the_results": {"notes": ["Where the asymmetry is near 1, Vzz's sign and axis say little."]}, "run_times": {"this_property": ["r²SCAN+rVV10 single point with electric field gradients (42 atoms, 36 k-points): 51 s on 16 vCPUs (AMD EPYC)."]}}